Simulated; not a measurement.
{"formula": "PbZn(SO4)2", "space_group": "R-3", "property": "electric field gradients and quadrupole couplings", "method": {"name": "r²SCAN", "program": "dft", "known_error": "In our tests on 74 crystals, 83 quadrupole couplings of various elements lay typically 10% from the measured ones, and within 25% four times in five, though small ones can be far off."}, "notes": ["The gradients are for atoms at rest. Vzz is the tensor's principal value of largest size. A coupling is the size of eQVzz/h, for the isotope's tabulated quadrupole moment Q (Stone, IAEA, INDC(NDS)-0833, 2021). A site's number counts its element's sites in the structure's order.", "Spin–orbit coupling is left out, which can move the gradients at and beside Pb. In our tests it moved some heavy elements' by next to nothing, and Bi's in Bi₂Se₃ by over half.", "We haven't compared a gradient at Pb with measurement, so the known error doesn't cover it.", "The remaining notes are on the crystal's structure and ground state.", "The gap in r²SCAN is typically 20 to 30% too narrow, by our tests.", "With spin–orbit coupling a gap in r²SCAN is usually too narrow, so it needn't be nearer the real one than the gap without."], "values": {"sites": {"Pb": {"Vzz_1e21_V_per_m2": 6.76, "asymmetry": 0.0}, "Zn": {"Vzz_1e21_V_per_m2": -0.88, "asymmetry": 0.0, "Vzz_axis": "along c", "isotope": "67Zn", "quadrupole_coupling_size_MHz": 2.6, "highest_NQR_line_MHz": 0.781}, "S": {"Vzz_1e21_V_per_m2": -0.079, "asymmetry": 0.0, "isotope": "33S", "quadrupole_coupling_size_MHz": 0.133, "highest_NQR_line_MHz": 0.067}, "O1": {"Vzz_1e21_V_per_m2": 12.4, "asymmetry": 0.0, "isotope": "17O", "quadrupole_coupling_size_MHz": 7.68, "highest_NQR_line_MHz": 2.3}, "O2": {"Vzz_1e21_V_per_m2": 13.6, "asymmetry": 0.32, "isotope": "17O", "quadrupole_coupling_size_MHz": 8.43, "highest_NQR_line_MHz": 2.48}}}, "structure": {"cell": {"a": 4.81, "c": 21.465}, "sites": [["Pb", "3a", 0, 0, 0], ["Zn", "3b", 0, 0, 0.5], ["S", "6c", 0, 0, 0.2459], ["O", "6c", 0, 0, 0.3153], ["O", "18f", 0.0098, 0.2978, 0.225]], "relaxed_in": "r²SCAN", "starting_structure": "a calculated one from the Alexandria database"}, "ground_state": {"method": "r²SCAN", "program": "dft", "energy_above_hull_meV_per_atom": 15, "magnetic_order": "none"}, "run_times": {"this_property": ["r²SCAN single point with electric field gradients (12 atoms, 256 k-points): 19 s on 4 vCPUs (Intel Xeon)."]}}